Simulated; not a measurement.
{"formula": "CrIr2Pd", "space_group": "R-3m", "property": "Bader charges", "method": {"name": "r²SCAN, with Bader's analysis of the density", "program": "our DFT code", "known_error": "In our tests on over 100 crystals, our DFT code's and VASP's mean charges of an element differed by 0.01 e in the median, and by about 0.3 e at most, in perchlorates, where our DFT code's match a calculation with all the electrons."}, "notes": ["A Bader charge is not an oxidation state: in a salt it's usually smaller, and in an alloy it also counts how the atoms share the space.", "Our own script averages the atoms' charges, and gives any maximum of the density on a bond between two like atoms of a non-metal or metalloid to those atoms.", "Electrons between the atoms, as in an electride, count as an atom's unless the density has a maximum there.", "The values leave out spin–orbit coupling.", "The remaining notes are on the crystal's structure and ground state.", "r²SCAN puts the magnetic metals Cr, Fe and Co too low in energy beside many of their compounds, so one that has been made can seem unstable, most of all where that element is among its competing phases.", "r²SCAN can give a metal moments that are too large, or that the real one lacks, and can choose the wrong order."], "caution": "The crystal's structure or ground state is in some doubt; see the notes after the results.", "structure": {"cell": {"a": 2.716, "c": 26.403}, "sites": [["Cr", "3a", 0, 0, 0], ["Ir", "6c", 0, 0, 0.2555], ["Pd", "3b", 0, 0, 0.5]], "relaxed_in": "r²SCAN", "starting_structure": "a calculated one from the Alexandria database"}, "values": {"mean_charges_e": {"Cr": 0.91, "Ir": -0.45, "Pd": -0.01}, "mean_basin_volumes_Å3": {"Cr": 9.6, "Ir": 16.2, "Pd": 14.2}}, "ground_state": {"method": "r²SCAN", "program": "our DFT code", "energy_above_hull_meV_per_atom": 109, "magnetic_order": "antiferromagnetic"}, "notes_on_the_results": {"notes": ["The remaining notes are on the crystal's structure and ground state.", "In its magnetic order, a distortion strains the crystal by up to 0.8% and shifts atoms by up to 0.02 Å, which is averaged out in the structure that is given."]}, "run_times": {"this_property": ["Our DFT code, r²SCAN single point with Bader charges (8 atoms, 2,700 k-points, spin-polarised): 82 s on 16 vCPUs (AMD EPYC)."]}}